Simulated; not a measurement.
{"formula": "BaCuO2", "space_group": "Cmcm", "property": "electric field gradients and quadrupole couplings", "method": {"name": "r²SCAN", "program": "dft", "known_error": "In our tests on 74 crystals, none a known magnet or with a U, 83 quadrupole couplings lay typically 10% from the measured ones, but small ones can be far off, and in four salts with nearly degenerate d orbitals Fe's Mössbauer splittings were mostly 1.6 to 3 times too large."}, "notes": ["The gradients are for atoms at rest. Vzz is the tensor's principal value of largest size. A coupling is the size of eQVzz/h, for the isotope's tabulated quadrupole moment Q (Stone, IAEA, INDC(NDS)-0833, 2021).", "The gradients are those of the magnetic state, whose order, uneven filling of the orbitals or slight distortion can give a site a gradient or an asymmetry that the structure's symmetry forbids. Where it makes a site's atoms differ, the largest is given. An NQR line leaves out the hyperfine field of that order, which would split it.", "The remaining notes are on the crystal's structure and ground state.", "r²SCAN can choose the wrong magnetic order, or give one to a crystal that really has none."], "caution": "The crystal's structure or ground state is in some doubt; see the notes after the results.", "values": {"sites": {"Ba": {"Vzz_1e21_V_per_m2": -13.5, "asymmetry": 0.53, "isotope": "137Ba", "quadrupole_coupling_size_MHz": 77.1, "highest_NQR_line_MHz": 40.3}, "Cu": {"Vzz_1e21_V_per_m2": -1.99, "asymmetry": 0.68, "Vzz_axis": "at 46° to its shortest bond (to O)", "isotope": "63Cu", "quadrupole_coupling_size_MHz": 10.6, "highest_NQR_line_MHz": 5.69}, "O": {"Vzz_1e21_V_per_m2": -7.82, "asymmetry": 0.3, "isotope": "17O", "quadrupole_coupling_size_MHz": 4.84, "highest_NQR_line_MHz": 1.43}}}, "structure": {"cell": {"a": 5.884, "b": 9.268, "c": 4.752}, "sites": [["Ba", "4c", 0, 0.3487, 0.25], ["Cu", "4a", 0, 0, 0], ["O", "8g", 0.2247, 0.0891, 0.25]], "relaxed_in": "r²SCAN", "starting_structure": "a calculated one from the Alexandria database"}, "ground_state": {"method": "r²SCAN", "program": "dft", "energy_above_hull_meV_per_atom": 21, "magnetic_order": "antiferromagnetic"}, "notes_on_the_results": {"notes": ["By Löwdin's projections, Cu's d orbitals hold 9.36 electrons, and dxy + dx²−y² − (dxz + dyz)/2 − dz² is +0.13, with z along the axis of Vzz. These counts move charge from anions to cations, so they compare only between sites with like neighbours, and to about 0.03 electron. A positive imbalance makes Vzz more positive, but uneven p orbitals, which aren't counted, often outweigh it.", "The remaining notes are on the crystal's structure and ground state.", "The crystal lies 21 meV per atom above another structure of this formula, one from the Materials Project in space group Cmcm too but with its atoms arranged differently.", "Without a U, the gap in r²SCAN of a compound with moments on an open d shell can be several times too narrow."]}, "run_times": {"this_property": ["r²SCAN single point with electric field gradients (16 atoms, 168 k-points, spin-polarised): 29 s on 16 vCPUs (AMD EPYC).", "r²SCAN single point (16 atoms, 168 k-points, spin-polarised): 40 s on 16 vCPUs (AMD EPYC).", "Together these used 18 vCPU-minutes."]}}